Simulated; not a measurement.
{"formula": "MgMnPt2", "space_group": "I4/mmm", "property": "plasma frequency and Fermi velocity", "method": {"name": "r²SCAN", "program": "The DFT code and BoltzTraP2 26.3.1", "known_error": "In our tests on 28 metals, its plasma frequencies missed the measured ones by 13% in the median and were mostly too high, most of all in the magnets Fe and FeSn, at 1.7 and 2.6 times the measured."}, "notes": ["BoltzTraP2 interpolated the bands from 168 irreducible k-points. The sums over the Fermi surface are at 300 K, without spin–orbit coupling. The plasma frequency is Drude's, unscreened. All electrons are taken to have one mean free path λ, which isn't calculated. Correlations that make electrons heavier are left out.", "These are the figures of the magnetic order that is given, and can change much with that order.", "The remaining notes are on the crystal's structure and ground state.", "r²SCAN can give a metal moments that are too large, or that the real one lacks, and can choose the wrong order."], "values": {"plasma_frequency_eV": 4.37, "rms_fermi_velocity_1e5_m_per_s": 7.68, "resistivity_times_mean_free_path_1e-16_ohm_m2": 20.6, "lowest_plasma_frequency_eV": 3.98, "highest_plasma_frequency_eV": 5.06, "resistivity_times_mean_free_path_along_best_axis_1e-16_ohm_m2": 15.3, "resistivity_times_mean_free_path_along_worst_axis_1e-16_ohm_m2": 24.9}, "structure": {"cell": {"a": 4.125, "c": 7.119}, "sites": [["Mg", "2a", 0, 0, 0], ["Mn", "2b", 0, 0, 0.5], ["Pt", "4d", 0, 0.5, 0.25]], "relaxed_in": "r²SCAN", "starting_structure": "a calculated one from the Open Quantum Materials Database"}, "ground_state": {"method": "r²SCAN", "program": "dft", "energy_above_hull_meV_per_atom": 27, "magnetic_order": "antiferromagnetic"}, "notes_on_the_results": {"notes": ["The plasma frequency is 3.98 eV in the ab plane and 5.06 along c, with a root mean square of 4.37. On their own k-mesh, these sums have 0.19 states per eV and atom at the Fermi level.", "The resistivity times λ is 24.9 × 10⁻¹⁶ Ω m² in the ab plane and 15.3 along c, with a harmonic mean of 20.6."]}, "run_times": {"this_property": ["r²SCAN single point with band energies, 3 runs (8 atoms, 720 k-points, spin-polarised): from 8 s (bands at 72 k-points) to 22 s (bands at 320 k-points) on 16 vCPUs (AMD EPYC), summing to 45 s.", "BoltzTraP2, band interpolation and Boltzmann transport, 2 runs (8 atoms, 12 bands): 14 s (72 irreducible k-points) and 17 s (168 irreducible k-points) on 4 vCPUs (AMD EPYC).", "Together these used 14 vCPU-minutes."]}}